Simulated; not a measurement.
{"formula": "C5H10N2O6", "space_group": "P2_1", "property": "spin–orbit splittings at the band edges", "method": {"name": "r²SCAN with spin–orbit coupling", "program": "dft", "known_error": "In our tests on 11 semiconductors with no atom heavier than tellurium, r²SCAN's split-off energies were typically 5% under the measured ones (in Carrier and Wei, arXiv:cond-mat/0403409), while its gaps are usually too narrow, and its spin splittings have had only one test against measurement (Sakano et al., arXiv:1205.3005)."}, "notes": ["The bands, and so the gap, were made self-consistent with spin–orbit coupling, with no atom moved.", "Coordinates of k are in the reciprocal axes of the conventional cell.", "The remaining notes are on the crystal's structure and ground state.", "In a crystal of molecules, the gap in r²SCAN+rVV10 was typically 35 to 45% narrower than by G₀W₀ in our tests."], "values": {"r²SCAN_gap_without_the_coupling_eV": 5.39, "r²SCAN_gap_with_the_coupling_eV": 5.39, "valence_top_at": "Γ", "conduction_bottom_at": "near k = (0, 0.08, 0.5)", "valence_spin_splitting_meV": 0, "valence_spin_splitting_coefficient_α_eV_Å": "under 0.05", "conduction_spin_splitting_meV": 0, "conduction_spin_splitting_coefficient_α_eV_Å": "under 0.05"}, "structure": {"cell": {"a": 6.609, "b": 6.799, "c": 8.763, "beta": 93.74}, "sites": [["C", "2a", 0.0804, 0, 0.0189], ["C", "2a", 0.2662, 0.5041, 0.4568], ["C", "2a", 0.3004, 0.0525, 0.0224], ["C", "2a", 0.3207, 0.9537, 0.7432], ["C", "2a", 0.3812, 0.1003, 0.869], ["H", "2a", 0.1182, 0.4033, 0.8487], ["H", "2a", 0.1306, 0.3312, 0.2896], ["H", "2a", 0.135, 0.6706, 0.2839], ["H", "2a", 0.2357, 0.2093, 0.4526], ["H", "2a", 0.2454, 0.7993, 0.4401], ["H", "2a", 0.3547, 0.3282, 0.7213], ["H", "2a", 0.3288, 0.1776, 0.0989], ["H", "2a", 0.3389, 0.675, 0.699], ["H", "2a", 0.3867, 0.9315, 0.0765], ["H", "2a", 0.4522, 0.5892, 0.1167], ["O", "2a", 0.0334, 0.4895, 0.0967], ["O", "2a", 0.0227, 0.9614, 0.1572], ["O", "2a", 0.27, 0.0033, 0.6122], ["O", "2a", 0.3253, 0.2939, 0.8275], ["O", "2a", 0.3546, 0.5064, 0.5893], ["O", "2a", 0.3433, 0.7715, 0.7898], ["N", "2a", 0.2184, 0.3325, 0.3882], ["N", "2a", 0.2276, 0.6722, 0.3801]], "relaxed_in": "r²SCAN+rVV10", "starting_structure": "a measured one from the Crystallography Open Database"}, "ground_state": {"method": "r²SCAN+rVV10", "program": "dft", "energy_above_hull_meV_per_atom": 115, "magnetic_order": "none"}, "notes_on_the_results": {"notes": ["Without the coupling, neither edge is a threefold level that lies clear of the other bands, so no split-off energy is given.", "Spins at the valence edge: the band's two branches lie within 1 meV of each other. Near Γ they have no splitting that is linear in k, or one with a coefficient under 0.05 eV Å.", "Spins at the conduction edge: the band's two branches lie within 1 meV of each other. Near the zone-boundary point k = (0, 0, 0.5) they have no splitting that is linear in k, or one with a coefficient under 0.05 eV Å.", "The remaining notes are on the crystal's structure and ground state.", "Its volume ends 5% smaller than in the measured structure from which it began. The calculation leaves out thermal and zero-point expansion."]}, "run_times": {"this_property": ["r²SCAN single point (46 atoms, 24 k-points): 17 s on 4 vCPUs (AMD EPYC).", "r²SCAN single point (46 atoms, 96 k-points): 15 s on 16 vCPUs (AMD EPYC).", "r²SCAN single point with band energies, 2 runs (46 atoms, 24 k-points): 17 s (bands at 43 k-points) and 22 s (bands at 79 k-points) on 16 vCPUs (AMD EPYC).", "r²SCAN+SOC single point with band energies (46 atoms, 24 k-points, with a search for the band edges over many further k-points): 1.9 min on 16 vCPUs (AMD EPYC).", "Together these used 45 vCPU-minutes."]}}